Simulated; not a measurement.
{"formula": "Li2CeAcTe4", "space_group": "P2/m", "property": "effective masses", "method": {"name": "r²SCAN+rVV10 without spin–orbit coupling or phonons, as the bare bands' conductivity masses, averaged over each edge's carriers at 300 K", "program": "The DFT code and BoltzTraP2 26.3.1"}, "notes": ["A carrier's mass is the harmonic mean over directions.", "The distance to the next band is the least at one k-point, among the states within 0.1 eV of the edge.", "Spin–orbit coupling on its heavy atoms can change the masses markedly.", "The moments are held in their order, which a real crystal may have lost at 300 K. Another order, even of nearly the same energy, can halve or double a heavy mass.", "Values are capped at 50 mₑ. A heavier mass is only rough, and the interpolation's noise can make it far too light.", "The remaining notes are on the crystal's structure and ground state.", "r²SCAN leaves the 4f electron of trivalent Ce at the Fermi level, which can make an insulator a metal. A partly filled 4f shell has several states in r²SCAN, and a calculation can end in one that is up to 0.1 eV per atom above the lowest.", "r²SCAN+rVV10 can choose the wrong magnetic order, or give one to a crystal that really has none."], "caution": "Some of these results are doubtful; see the notes after them.", "values": {"electron_mass_mₑ": 6.5, "electron_masses_by_direction_mₑ": {"at 14° from [10−1]": 5.5, "along b": 5.8, "at 11° from [101]": 9.7}, "electron_density_of_states_mass_mₑ": 3.8, "effective_density_of_conduction_states_at_300_K_per_cm3": 1.9e+20, "distance_to_the_next_conduction_band_of_its_spin_eV": 0.0, "hole_mass_mₑ": "over 50", "hole_masses_by_direction_mₑ": {"at 3° from a": "over 50", "at 3° from the normal to the ab plane": "over 50", "along b": "over 50"}, "hole_density_of_states_mass_mₑ": 27, "effective_density_of_valence_states_at_300_K_per_cm3": 3.4e+21, "distance_to_the_next_valence_band_of_its_spin_eV": 0.54}, "structure": {"cell": {"a": 7.56, "b": 4.584, "c": 7.945, "beta": 110.5}, "sites": [["Li", "1a", 0, 0, 0], ["Li", "1f", 0, 0.5, 0.5], ["Ce", "1e", 0.5, 0.5, 0], ["Ac", "1g", 0.5, 0, 0.5], ["Te", "2m", 0.2364, 0, 0.7541], ["Te", "2n", 0.2313, 0.5, 0.2346]], "relaxed_in": "r²SCAN+rVV10", "starting_structure": "a calculated one from the Alexandria database"}, "ground_state": {"method": "r²SCAN+rVV10", "program": "dft", "energy_above_hull_meV_per_atom": 43, "magnetic_order": "antiferromagnetic"}, "notes_on_the_results": {"notes": ["Holes: 1900 mₑ at 3° from a, 5100 at 3° from the normal to the ab plane and 13000 along b, with a harmonic mean of 3800. Their density-of-states mass, with all bands and valleys, is 26.5 mₑ. At the edge's own wavevector, the next band of its spin lies 0.85 eV lower. Among the states within 0.1 eV of the edge, that vertical distance falls to about 0.54 eV.", "HSE06 puts a band edge in another valley, so the masses may differ from these.", "The gap of these bands, 0.98 eV, is well under HSE06's, 1.72, so their edges may be other states than the real ones, or have other shapes.", "The conduction band may be cerium's 4f, which r²SCAN misplaces.", "The magnetic cell is twice as large as the crystal's primitive cell. That folds the bands, so the next band can be the same one, brought from another wavevector.", "The remaining notes are on the crystal's structure and ground state.", "Beside the open 4f shell of trivalent Ce, the gap in r²SCAN+rVV10 usually opens at the 4f levels, and one of this size was typically a third of HSE06's in our tests."], "on_the_method": {"known_error": "We have no test on magnets or on bands as narrow as its electrons' and holes', whose masses depend strongly on the functional, and whose real carriers often hop as small polarons."}}, "run_times": {"this_property": ["r²SCAN+rVV10 single point with band energies, 6 runs (16 atoms, 80 k-points, spin-polarised): from 77 s (bands at 9 k-points) to 5.2 min (bands at 320 k-points) on 16 vCPUs, summing to 21 min.", "BoltzTraP2, band interpolation and Boltzmann transport (16 atoms, 14 bands, 496 irreducible k-points): 18 s on 4 vCPUs (AMD EPYC).", "Together these used 5.5 vCPU-hours."]}}